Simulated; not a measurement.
{"step": "Ru(Me-amd)* + O* → Ru(CH3NC(CH3)NCH2)* + OH*", "abbreviations": {"Me-amd": "N,N'-dimethylacetamidinate, C4H9N2"}, "face": "Ru(0001)", "about": "Part of a network of reactions for the thermal atomic layer deposition of Ru on itself. The slab was cut from the crystal at rev-vdW-DF2's lattice (a = 2.711, c = 4.276 Å), and is 6.4 Å thick, with its lowest 50% of atoms held. In rev-vdW-DF2's tests of this slab with Cl, CO and an adatom, a finer k-mesh than the energies' moved an energy of adsorption by up to 0.01 eV (0.5%), a wider cell (where the site was the same) by 0.01 eV (0.6%), and more held layers by 0.07 eV (3.3%), where the percentages are of those energies' mean size.", "method": "Plane-wave PAW DFT in our DFT code. rev-vdW-DF2 made the structures and vibrations, from starts that learned potentials proposed, and r²SCAN+rVV10, optB88-vdW and RPBE are single points on those structures. optB88-vdW is close kin to rev-vdW-DF2, so their agreement shows little, and RPBE has no dispersion, so it binds large fragments too weakly. A star marks what is adsorbed. Each fragment is alone in its cell on a clean face, where a film that grows is crowded and rough. Energies are electronic, with no zero-point energy unless they say so. The slab is Ru64, with its lowest 32 atoms held, in a cell of 1.02 nm² by 25 Å, with a dipole correction. Its k-mesh is 2×2 shifted for structures and 3×3 shifted for energies, which are extrapolated from a Gaussian smearing of 0.2 eV. Each energy had a search for lower electronic states. rev-vdW-DF2's also tested for a magnet, and the other methods have spin only where it found one. Wavenumbers are with the slab held still, so by the reduced mass the stretch of a bond to one of its atoms is too low, by up to about half where that atom is much the lighter. Reactants and products are each at their lowest found, and apart, from runs that aren't among those timed here. Atoms count as bonded within 1.22 times the sum of their covalent radii plus 0.1 Å, and hollows of different stacking aren't told apart.", "search": "The learned potential PET-MAD began 18 scans and 40 guesses with the bonds half made, and refined the lowest, which it also tried at 24 other places. Another learned potential climbed from 32 copies of the lowest tops. DFT tried 4 of the lowest paths, and a lower one may exist. Moves between sites and conformers are taken to be faster than the step. One calculator jumped between all these structures, which is the likely cause of any warning on its trajectory's energy.", "known_errors": ["Against 15 barriers of small molecules on Ru, Rh, Ir and NiAl, derived from measurements (three are those of functionals that match molecular beams, one of them RPBE), the mean absolute error was 0.41 eV (46% of the mean size) in rev-vdW-DF2, 0.50 (55%) in r²SCAN+rVV10, 0.35 (39%) in optB88-vdW and 0.16 (18%) in RPBE. On average rev-vdW-DF2 put the 7 from the gas 0.56 eV (77%) too low, the 5 splittings on the surface 0.29 eV (31%) too low and the 3 recombinations 0.28 eV (22%) too high. In rev-vdW-DF2, 29 differences between them of over 0.2 eV (0.87 on average) were 58% off, and 86% had the right sign. So rev-vdW-DF2 missed our pass mark (0.2 eV and 25%, with differences under 50% off and 85% right in sign). RPBE met it. Trends between faces are barely tested. No measured case had a halogen, a precursor or a large ligand, or was on Mo or a silicide.", "In all 26 whole reactions that were checked against tabulated enthalpies (of metal halides, carbonyls and RuO₄), all four methods put the way from the gaseous precursor to the film too far uphill, by a mean 1.6 to 1.9 eV a molecule (47% to 57% of the mean size). Their spread doesn't show this error, and how it's shared among the steps is unknown.", "A random 162 steps were searched again on PET-MAD alone, about three times as hard and from another seed. In rev-vdW-DF2 its top was over 0.1 eV lower (about 14% of a typical barrier) in 24, and that much higher in 11. Only 10 of the lower ones were converged saddles that lead to the products, and those were at most 0.5 eV lower.", "As a test of the program alone, VASP made r²SCAN+rVV10 single points on the same structures for 1099 steps of smaller fragments without spin. Its barriers differed from our DFT code's by a mean 0.004 eV (0.6% of their mean size), and by at most 0.03."], "outcome": "The top is a saddle that was converged on DFT's forces, with a negative curvature along its mode. DFT relaxations from its two sides gave the structures before and after it. Those could stop at 0.05 eV/Å, so either may be a shelf and no true minimum.", "top_above_the_reactants_eV": {"rev-vdW-DF2": 1.67, "r²SCAN+rVV10": 1.92, "optB88-vdW": 1.67, "RPBE": 1.08, "range": "0.84 eV, 53% of their mean size (0.25 eV without RPBE)"}, "reaction_energy_eV": {"rev-vdW-DF2": 0.31, "r²SCAN+rVV10": 0.34, "optB88-vdW": 0.41, "RPBE": 0.14, "range": "0.27 eV, 90% of their mean size (0.10 eV without RPBE)", "signs": "agree"}, "rates": {"about": "By transition-state theory, at kT/h over the highest in free energy of the top and the two sides, with no tunnelling, diffusion or count of equivalent paths. Where two fragments meet, a constant is per site, and is to be multiplied by both coverages. The adsorbate's atoms vibrate harmonically on a rigid slab, with imaginary modes and those under 50 cm⁻¹ raised to that, which understates the entropy of what is loosely bound.", "°C": [200, 300, 400], "forward": {"rev-vdW-DF2_zero_point_change_to_the_top_eV": -0.2, "rev-vdW-DF2_prefactor_over_the_top_at_300_°C_per_s": "1.5e+14", "log10_rate_constant_per_s": {"rev-vdW-DF2": [-1.7, 1.2, 3.2], "r²SCAN+rVV10": [-4.3, -1.0, 1.3], "optB88-vdW": [-1.6, 1.2, 3.2], "RPBE": [4.6, 6.3, 7.6], "range": [8.9, 7.3, 6.3], "range_without_RPBE": [2.7, 2.2, 1.9]}}, "backward": {"rev-vdW-DF2_zero_point_change_to_the_top_eV": -0.09, "rev-vdW-DF2_prefactor_over_the_top_at_300_°C_per_s": "3.0e+13", "log10_rate_constant_per_s": {"rev-vdW-DF2": [-0.1, 2.3, 4.0], "r²SCAN+rVV10": [-2.5, 0.3, 2.3], "optB88-vdW": [1.0, 3.2, 4.8], "RPBE": [4.3, 5.9, 7.1], "range": [6.8, 5.6, 4.8], "range_without_RPBE": [3.5, 2.9, 2.5]}}}, "in_rev-vdW-DF2": {"apart": {"Ru(Me-amd)*": "Ru to 3 Ru; N to 1 Ru (×2)", "O*": "O to 3 Ru", "Ru(CH3NC(CH3)NCH2)*": "Ru to 3 Ru; C to 2 Ru; H to 1 Ru; N to 1 Ru", "OH*": "O to 3 Ru"}, "along_the_path": {"before": {"eV_against_the_top_on_the_structures_mesh": -1.17, "parting_C2–H4_Å": 1.11, "forming_H4–O17_Å": 3.72, "bonded": "Ru to 3 Ru; O to 3 Ru"}, "top": {"eV_against_the_top_on_the_structures_mesh": 0.0, "parting_C2–H4_Å": 1.57, "forming_H4–O17_Å": 1.1, "bonded": "Ru to 3 Ru; O to 3 Ru"}, "after": {"eV_against_the_top_on_the_structures_mesh": -0.08, "parting_C2–H4_Å": 2.67, "forming_H4–O17_Å": 0.97, "bonded": "Ru to 3 Ru; O to 3 Ru"}}, "at_the_top": {"bonds_to_the_slab_Å": {"Ru1–Ru(s)": [2.33, 2.4, 2.67], "O17–Ru(s)": [2.12, 2.12, 2.29]}, "own_bonds_Å": {"Ru1–N6": 2.12, "C2–N6": 1.36, "Ru1–C7": 2.51, "N6–C7": 1.36, "C7–C8": 1.49, "Ru1–N12": 2.04, "C7–N12": 1.34, "N12–C13": 1.45}, "bader_charge_e": -0.47, "bader_charges_e": {"Ru1": 0.39, "C2": 0.32, "N6": -1.14, "C7": 0.95, "C8": 0.01, "N12": -1.07, "C13": 0.35, "O17": -1.01}, "work_function_eV": {"clean": 5.3, "with_it": 3.79}, "d_band_centre_of_the_bonded_atoms_when_clean_eV": -1.46, "largest_move_of_a_slab_atom_Å": 0.15, "wavenumbers_cm-1": "672i 22 48 69 72 100 124 131 164 168 208 235 242 254 296 324 375 410 467 498 553 562 592 782 920 969 998 1042 1061 1078 1123 1158 1237 1311 1351 1382 1400 1418 1421 1436 1438 1488 1562 2885 2935 2957 2965 2987 3026 3056 3067", "structure_Å": "Ru1 0.00 0.00 1.83; C2 -0.90 2.65 3.51; H3 -1.44 2.95 4.42; H4 -1.96 3.08 2.44; H5 -0.16 3.35 3.11; N6 -0.58 1.34 3.37; C7 -1.19 0.31 4.02; C8 -2.34 0.47 4.95; H9 -2.63 -0.49 5.40; H10 -2.10 1.18 5.75; H11 -3.21 0.87 4.40; N12 -0.66 -0.84 3.57; C13 -1.19 -2.15 3.88; H14 -0.49 -2.91 3.49; H15 -1.29 -2.29 4.97; H16 -2.17 -2.31 3.40; O17 -2.52 3.42 1.56; Ru(s) -1.42 -0.48 0.04; Ru(s) 1.55 -0.47 0.05; Ru(s) 0.10 1.98 0.04; Ru(s) -2.66 1.97 0.01; Ru(s) -3.99 4.27 0.02; Ru(s) -1.31 4.24 0.02"}}, "run_times": ["a search for a fragment's poses with the learned potential PET-MAD (80 atoms): 421 s on 16 vCPUs (AMD EPYC).", "a search for a step's saddles with the learned potential PET-MAD (81 atoms): 1,670 s on 16 vCPUs (AMD EPYC).", "rev-vdW-DF2 search for a saddle and its ends in our DFT code, with the learned potential PET-MAD choosing the steps, 2 runs (81 atoms): 431 to 1,106 s each on 16 vCPUs (AMD EPYC).", "rev-vdW-DF2 relaxation of a slab in our DFT code (64 atoms): 29 s on 16 vCPUs (AMD EPYC).", "rev-vdW-DF2 single point on a slab in our DFT code, with a search for lower electronic states, 3 runs (64 to 81 atoms): 18 to 319 s each on 16 vCPUs (AMD EPYC).", "r²SCAN+rVV10 single point on a slab in our DFT code, with a search for lower electronic states, 2 runs (64 to 81 atoms): 115 to 140 s each on 16 vCPUs (AMD EPYC).", "optB88-vdW single point on a slab in our DFT code, with a search for lower electronic states, 2 runs (64 to 81 atoms): 35 to 49 s each on 16 vCPUs (AMD EPYC).", "RPBE single point on a slab in our DFT code, with a search for lower electronic states, 2 runs (64 to 81 atoms): 31 to 49 s each on 16 vCPUs (AMD EPYC).", "searches for saddles and their ends with a learned potential, and not DFT (81 atoms): 34 s on one shared H100.", "rev-vdW-DF2 force constants of an adsorbate by finite differences in our DFT code, 3 runs (81 atoms): 411 to 776 s each on 16 vCPUs (AMD EPYC, Intel Xeon)."]}